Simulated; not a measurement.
{"formula": "CaAg2F4", "space_group": "Cmmm", "property": "refractive index and optical absorption", "method": {"name": "r²SCAN by independent particles, moved to HSE06's gap, without excitons, local fields, phonons or spin–orbit coupling", "program": "dft", "known_error": "In our tests on 54 crystals with direct gaps over 1.2 eV, it missed the refractive index measured below the gap by 3% on average, while Abbe numbers were about a quarter too high, and absorption near the edge was often only half the measured."}, "notes": ["The onsets share the error of HSE06's gap. In our tests on 80 compounds of Cu or Ag, HSE06 missed the measured gap by 0.35 eV on average, and was usually too narrow.", "The remaining notes are on the crystal's structure and ground state.", "r²SCAN puts Cu's and Ag's filled d levels too high, so such a compound's gap is typically 1 to 2 eV too narrow, and can close."], "values": {"refractive_index_at_long_wavelengths": 1.59, "electronic_permittivity": 2.51, "refractive_index_at_589_nm": 1.61, "refractive_index_at_589_nm_by_polarisation": {"along a": 1.61, "along b": 1.6, "along c": 1.62}, "birefringence_at_long_wavelengths": 0.024, "birefringence_at_589_nm": 0.029, "abbe_number": 35, "onset_of_direct_absorption_at_1_per_μm_eV": 4.27, "onset_above_band_gap_eV": 1.39, "onset_of_direct_absorption_at_10_per_μm_eV": 4.94, "direct_absorption_at_589_nm_per_μm": 0, "efficiency_of_an_ideal_solar_cell_0.5_μm_thick_by_direct_absorption_percent": 0.1}, "structure": {"cell": {"a": 6.664, "b": 10.002, "c": 3.592}, "sites": [["Ag", "4e", 0.25, 0.25, 0], ["Ca", "2c", 0.5, 0, 0.5], ["F", "4g", 0.293, 0, 0], ["F", "4j", 0, 0.2762, 0.5]], "relaxed_in": "r²SCAN", "starting_structure": "a calculated one from the Alexandria database"}, "ground_state": {"method": "r²SCAN", "program": "dft", "energy_above_hull_meV_per_atom": 128, "magnetic_order": "none"}, "notes_on_the_results": {"notes": ["Every transition is moved up by 1.43 eV, which makes the least direct gap 2.88 eV, as in HSE06. That is also its band gap, to within 0.02 eV.", "The transition across r²SCAN's least direct gap, at Γ, is forbidden or nearly so: its Kane energy 2|p|²/m is under 0.01 eV. No transition at that point up to 3.0 eV higher has a mean Kane energy of 1 eV.", "Direct absorption that is under 1 per μm, but can still matter in a thick piece, begins at the least direct gap of 2.88 eV.", "Some polarisation reaches 1 per μm at 4.25 eV, and at 4.33 eV all of them do, a spread of 0.08 eV. By axis, it is first reached at 4.26 eV along a, 4.33 eV along b and 4.25 eV along c.", "Sunlight (AM1.5G) offers 2.6 mA/cm² above the band gap of 2.87 eV, of which a film 500 nm thick on a mirror, with no reflection at its front, absorbs 0.1. With only the radiative loss of a perfect absorber with that gap, a film's efficiency would be 0.1%."]}, "run_times": {"this_property": ["HSE06 single point with band energies (7 atoms, 128 k-points, bands at 1 k-point): 12 s on 16 vCPUs (AMD EPYC).", "r²SCAN single point with independent-particle optics (7 atoms, 144 k-points, 72-point k-mesh for the optics, 68 bands, k·p interpolation between the k-points): 30 s on 4 vCPUs (AMD EPYC).", "r²SCAN single point with independent-particle optics (7 atoms, 144 k-points, 1 k-point for the optics, 16 empty bands): 10 s on 4 vCPUs (AMD EPYC).", "Together these used 5.9 vCPU-minutes."]}}